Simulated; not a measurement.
{"formula": "LiAc2IrO6", "space_group": "R-3", "property": "effective masses", "method": {"name": "r²SCAN without spin–orbit coupling or phonons, as the bare bands' conductivity masses, averaged over each edge's carriers at 300 K", "program": "The DFT code and BoltzTraP2 26.3.1", "known_error": "Our tests don't cover masses that fail their checks, or that are from a gap under 0.1 eV."}, "notes": ["Carrier masses, by BoltzTraP2 on the DFT code's bands in r²SCAN without spin–orbit coupling, whose gap is 0.08 eV. They are averaged over the carriers in all of a band edge's valleys at 300 K, with one relaxation time, and over magnetic domains. Below, k is in the reciprocal axes of the conventional cell. The figures in these notes are only a guide, and aren't given as values.", "The remaining notes are on the crystal's structure and ground state.", "The magnetic orders were compared without spin–orbit coupling, which is strong on Ir, and can change which is lowest.", "r²SCAN can choose the wrong magnetic order, or give one to a crystal that really has none."], "caution": "Some of these results are doubtful; see the notes after them.", "values": {"electron_mass_mₑ": null, "hole_mass_mₑ": null}, "structure": {"cell": {"a": 5.702, "c": 13.526}, "sites": [["Li", "3a", 0, 0, 0], ["Ac", "6c", 0, 0, 0.25], ["Ir", "3b", 0, 0, 0.5], ["O", "18f", 0.0085, 0.4544, 0.2477]], "relaxed_in": "r²SCAN", "starting_structure": "a calculated one from the Alexandria database"}, "ground_state": {"method": "r²SCAN", "program": "dft", "energy_above_hull_meV_per_atom": 0, "magnetic_order": "ferromagnetic"}, "notes_on_the_results": {"notes": ["Electrons, whose edge lies at the zone-boundary point k = (0.5, 0, 0.5): 1.66 mₑ in the ab plane and 2.07 along c, with a harmonic mean of 1.78. Their density-of-states mass, that of one band with both spins which would hold as many carriers as all their valleys do, is 2.34 mₑ. At the edge's own wavevector, the next band of its spin lies 0.46 eV higher. Among the states within 0.1 eV of the edge, that vertical distance falls to about 0.27 eV. The other spin's edge lies about 3.31 eV higher.", "Holes, whose edge lies at a point near k = (0.28, 0.04, 1.12): 3.12 mₑ in the ab plane and 1.83 along c, with a harmonic mean of 2.53. Their density-of-states mass, that of one band with both spins which would hold as many carriers as all their valleys do, is 8.00 mₑ. At the edge's own wavevector, the next band of its spin lies 1.83 eV lower. Among the states within 0.1 eV of the edge, that vertical distance falls to about 1.52 eV. The other spin's edge lies about 0.26 eV lower.", "With a gap under 0.1 eV the masses are unsure, since a slight error in the levels could close it, or change a light mass greatly.", "The remaining notes are on the crystal's structure and ground state.", "The crystal's relaxation began in space group C2/m with 10 atoms in the primitive cell, and didn't keep that symmetry, though it ended within 0.03 Å of some that it had lacked.", "Without a U, the gap in r²SCAN of a compound with moments on an open d shell can be several times too narrow.", "By the formula's charges, its Ir has four 5d electrons, and in an octahedron spin–orbit coupling usually leaves such an ion with no moment (J = 0). So the real crystal may well have no moments on Ir, and no order of them. In our tests K₂OsBr₆ and Ba₂YIrO₆ kept their moments even with the coupling, though both are really non-magnetic (Warzanowski et al., doi:10.1103/PhysRevB.108.125120, 2023; and Hammerath et al., arXiv:1707.06027, 2017)."]}, "run_times": {"this_property": ["r²SCAN single point with band energies, 6 runs (10 atoms, 9×9×9 k-mesh, spin-polarised): from 82 s (bands at 311 k-points) to 2.1 min (bands at 244 k-points) on 16 vCPUs, summing to 11 min.", "BoltzTraP2, band interpolation and Boltzmann transport (10 atoms, 4 bands, 789 irreducible k-points): 20 s on 4 vCPUs (AMD EPYC).", "Together these used 2.9 vCPU-hours."]}}